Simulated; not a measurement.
{"material": "amorphous Zr₄₅La₂₃Ta₁₈Hf₁₄ oxide", "family": "amorphous high-κ oxides", "design": {"base": "Zr", "second": "La", "second_percent": 23, "third": "Hf", "third_percent": 14, "fourth": "Ta", "fourth_percent": 18, "nitrogen": 0}, "nominal_atomic_percent": {"Hf": 4.71, "La": 7.73, "O": 66.39, "Ta": 6.05, "Zr": 15.13}, "method": "One cell of this glass, which learned potentials quenched from the melt and DFT then relaxed. One cell's values scatter about the glass's. Springs kept the hot anions from pairing. So fast a quench leaves more disorder than a real glass has, and the composition may really crystallise or unmix. VASP then calculated the cells in r²SCAN+rVV10 at one k-point, without spin. A cell counts as relaxed if no force is over 0.15 eV/Å. A learned potential proposes how the ions follow a strain or a field, and directions in which it slides are pinned. That can leave one cell's modulus a fifth too high. The moduli are Voigt's averages, an upper bound. Neighbours are counted within 1.32 times the cation's usual distance to its three nearest anions, and their means are over the cations. The mean bond length averages each kind of bond's median. The formation energy is from the elements' crystals and molecules, whose runs had their own cutoff and k-meshes, with no correction. The electrons' responses are plain r²SCAN's. The spectrum is of independent electrons on a finer mesh, with the empty bands raised by HSE06's shift. Tauc's line is fitted where α is 30,000 to 200,000 per cm, and no gap is given where it ends well below the cells' lowest transitions. The index is at 633 nm, from ε∞ in a finite field, with that spectrum's dispersion.", "check_against_measurements": {"summary": "Against measurements on dense films and bulk glasses of oxides and oxynitrides, this method's mean error, and its root-mean-square error in a change, were: density 1% low and 5% (45 cases); Young's modulus 18% low and 21% (29 cases); index 1% high and 3% (34 cases); dielectric constant κ 3% low and 37% (76 cases); Tauc gap 13% low and 23% (31 cases, and 1 with no value). Over amorphous materials of all sorts, they were 1% high and 2% for 50 bond lengths, and 1% high and 13% for 53 coordination numbers. No formation energy or thermal conductivity was compared.", "properties": {"density": {"bar": "met", "least_change_taken_as_resolved": "12%"}, "Young's modulus": {"bar": "missed, with an error in a change of 21% (23% among films), against a bar of 11% and 64% for predicting no change", "least_change_taken_as_resolved": "26%"}, "refractive index": {"bar": "missed, with an error in a change of 4.1% among films, against a bar of 3.5% and 19% for predicting no change", "least_change_taken_as_resolved": "7%"}, "dielectric constant κ": {"bar": "missed, with an error in a change of 37% (45% among films), against a bar of 15% and 90% for predicting no change", "least_change_taken_as_resolved": "57%"}, "Tauc gap": {"bar": "missed, with an error in a change of 23%, against a bar of 9% and 39% for predicting no change", "least_change_taken_as_resolved": "26%"}, "mean bond length": {"bar": "missed, with an error in a change of 2.7% among films, against a bar of 2% and 22% for predicting no change", "least_change_taken_as_resolved": "4%"}, "mean coordination number": {"bar": "missed, with an error in a change of 13% (15% among films), against a bar of 10% and 69% for predicting no change", "least_change_taken_as_resolved": "17%"}}}, "known_limit": "In the comparison with measurements, five of nine films with much La or Zr had a calculated κ of 1.6 to 1.8 times the measured one, though two of LaLuO₃ had a third too little. So a rise in κ that comes from adding either may not be real.", "atoms_in_the_cell": {"Hf": 5, "La": 8, "O": 67, "Ta": 6, "Zr": 15}, "density_g_per_cm3": 6.626, "youngs_modulus_gpa": 91.701, "mean_coordination": 6.529, "mean_bond_length_angstrom": 2.204, "formation_energy_ev_per_atom": -3.595, "static_dielectric_constant": 22.649, "refractive_index": 2.105, "tauc_gap_ev": 5.159, "bulk_modulus_gpa": 101.594, "shear_modulus_gpa": 33.974, "electronic_dielectric_constant": 4.286, "hse06_gap_between_levels_at_gamma_ev": 5.095, "failures": [], "structure_from_the_learned_potential": {"cubic_cell_side_angstrom": 11.151, "positions_angstrom": {"Hf": [[6.433, 6.713, 8.603], [7.528, 8.256, 0.226], [3.948, 2.535, 0.594], [1.145, 1.845, 9.97], [6.459, 0.597, 0.513]], "La": [[10.374, 9.989, 8.864], [10.34, 6.596, 3.454], [2.335, 0.762, 3.039], [3.133, 4.008, 7.87], [1.398, 4.317, 1.365], [10.755, 6.28, 7.757], [3.322, 10.406, 10.314], [7.037, 3.274, 9.313]], "O": [[7.87, 4.814, 3.684], [9.101, 3.048, 5.158], [10.703, 0.635, 11.003], [10.981, 6.19, 10.189], [3.956, 9.042, 8.454], [2.958, 2.93, 2.502], [1.352, 7.419, 3.861], [5.551, 2.245, 10.712], [0.463, 10.543, 2.818], [5.604, 5.643, 10.045], [6.614, 9.767, 1.241], [6.382, 8.466, 9.729], [9.066, 9.43, 10.922], [8.403, 10.076, 5.502], [10.92, 7.868, 1.256], [8.082, 1.541, 10.803], [5.559, 0.028, 7.021], [9.263, 9.746, 2.749], [1.128, 8.192, 8.628], [3.105, 7.867, 6.104], [0.882, 1.778, 4.904], [2.93, 9.681, 2.831], [1.587, 10.18, 5.257], [8.679, 4.115, 10.908], [5.057, 5.557, 3.511], [10.252, 8.346, 5.059], [5.297, 3.013, 7.557], [0.286, 2.172, 2.208], [2.961, 6.635, 9.782], [5.794, 7.282, 1.466], [9.27, 6.02, 5.807], [2.243, 6.463, 1.139], [3.977, 4.545, 0.89], [7.597, 5.253, 7.865], [10.454, 5.181, 1.57], [6.955, 1.072, 5.006], [9.126, 2.885, 2.475], [3.63, 4.628, 5.463], [3.327, 1.559, 6.855], [1.046, 9.559, 10.949], [4.222, 1.747, 4.541], [4.267, 7.865, 3.911], [8.342, 6.752, 1.503], [6.688, 8.395, 7.24], [2.313, 1.188, 0.351], [5.76, 10.91, 9.869], [1.817, 5.914, 7.414], [0.006, 3.263, 10.769], [0.219, 4.405, 3.899], [8.235, 6.754, 10.05], [7.575, 8.106, 3.922], [6.149, 3.399, 5.106], [3.733, 8.56, 0.425], [1.026, 2.643, 7.953], [4.62, 6.344, 7.585], [9.525, 0.847, 4.285], [6.606, 6.314, 5.516], [5.762, 2.993, 2.356], [7.976, 2.584, 7.296], [10.552, 0.159, 6.7], [9.479, 8.157, 7.68], [8.053, 10.836, 8.119], [7.44, 0.856, 2.307], [5.566, 10.162, 3.694], [1.38, 0.159, 8.741], [4.548, 0.446, 1.25], [2.781, 3.142, 10.09]], "Ta": [[2.502, 8.669, 4.406], [9.416, 5.772, 0.121], [5.218, 1.726, 6.167], [10.658, 2.702, 3.873], [6.382, 10.046, 8.295], [2.854, 7.546, 8.062]], "Zr": [[9.686, 2.288, 0.608], [8.338, 7.988, 5.945], [7.494, 10.405, 3.641], [10.585, 10.243, 4.558], [1.398, 1.033, 6.829], [1.247, 7.568, 10.99], [4.796, 9.114, 2.202], [10.602, 9.893, 1.178], [7.808, 4.52, 5.944], [4.55, 6.392, 5.437], [6.847, 6.404, 3.158], [4.246, 6.381, 0.27], [4.385, 3.662, 3.732], [8.669, 1.02, 6.243], [7.376, 2.588, 3.452]]}}, "structure_relaxed_by_dft": {"cubic_cell_side_angstrom": 11.149, "positions_angstrom": {"Hf": [[6.442, 6.703, 8.632], [7.527, 8.256, 0.234], [3.941, 2.523, 0.595], [1.152, 1.853, 9.977], [6.479, 0.603, 0.516]], "La": [[10.355, 9.996, 8.874], [10.304, 6.636, 3.442], [2.316, 0.773, 3.052], [3.127, 3.998, 7.861], [1.399, 4.341, 1.441], [10.776, 6.319, 7.708], [3.322, 10.411, 10.325], [7.037, 3.269, 9.324]], "O": [[7.851, 4.808, 3.682], [9.086, 3.04, 5.157], [10.701, 0.661, 10.974], [10.983, 6.216, 10.155], [4.043, 9.06, 8.432], [2.956, 2.925, 2.508], [1.337, 7.433, 3.827], [5.564, 2.235, 10.738], [0.47, 10.525, 2.821], [5.591, 5.621, 10.051], [6.657, 9.777, 1.269], [6.383, 8.463, 9.742], [9.063, 9.439, 10.926], [8.405, 10.055, 5.487], [10.909, 7.852, 1.215], [8.092, 1.543, 10.808], [5.495, 0.018, 7.014], [9.299, 9.699, 2.758], [1.179, 8.229, 8.629], [3.103, 7.89, 6.091], [0.846, 1.757, 4.91], [2.938, 9.705, 2.824], [1.598, 10.201, 5.257], [8.713, 4.12, 10.88], [5.035, 5.558, 3.491], [10.28, 8.348, 5.106], [5.29, 3.011, 7.566], [0.268, 2.153, 2.211], [2.985, 6.653, 9.782], [5.799, 7.306, 1.458], [9.257, 6.022, 5.808], [2.245, 6.47, 1.13], [3.941, 4.53, 0.883], [7.585, 5.247, 7.864], [10.437, 5.181, 1.573], [6.942, 1.065, 5.016], [9.113, 2.891, 2.479], [3.625, 4.63, 5.458], [3.303, 1.594, 6.83], [1.044, 9.571, 10.951], [4.221, 1.732, 4.527], [4.258, 7.871, 3.886], [8.343, 6.753, 1.495], [6.692, 8.365, 7.249], [2.308, 1.178, 0.374], [5.771, 10.899, 9.888], [1.846, 5.941, 7.417], [0.057, 3.29, 10.808], [0.206, 4.4, 3.889], [8.206, 6.745, 10.049], [7.653, 8.06, 3.915], [6.134, 3.397, 5.108], [3.716, 8.554, 0.418], [1.003, 2.641, 7.968], [4.622, 6.368, 7.578], [9.492, 0.826, 4.28], [6.59, 6.316, 5.488], [5.756, 2.973, 2.358], [7.956, 2.578, 7.298], [10.534, 0.151, 6.715], [9.474, 8.163, 7.696], [7.987, 10.817, 8.081], [7.451, 0.859, 2.312], [5.608, 10.111, 3.724], [1.41, 0.159, 8.749], [4.557, 0.39, 1.254], [2.825, 3.085, 10.058]], "Ta": [[2.497, 8.679, 4.389], [9.432, 5.788, 0.107], [5.203, 1.723, 6.167], [10.632, 2.695, 3.881], [6.3, 10.01, 8.29], [2.903, 7.556, 8.052]], "Zr": [[9.7, 2.316, 0.612], [8.325, 7.997, 5.95], [7.53, 10.387, 3.61], [10.59, 10.243, 4.57], [1.385, 1.026, 6.84], [1.269, 7.578, 10.959], [4.801, 9.162, 2.19], [10.616, 9.888, 1.172], [7.795, 4.519, 5.946], [4.544, 6.405, 5.419], [6.838, 6.402, 3.148], [4.246, 6.376, 0.286], [4.381, 3.661, 3.741], [8.636, 0.991, 6.263], [7.371, 2.583, 3.465]]}}, "run_times": ["melt and quench on the learned potential PET-MAD-S 1.6 (with VASP's single points, to correct its pressure), 6 runs (101 to 104 atoms): 6,495 to 7,102 s each on 4 vCPUs (AMD EPYC).", "r²SCAN+rVV10 relaxation in VASP, 6 runs (101 to 104 atoms): 397 to 2,379 s each on 16 vCPUs (AMD EPYC, Intel Xeon).", "r²SCAN response to a field in VASP, 4 runs (101 atoms): 1,597 to 4,111 s each on 16 vCPUs (AMD EPYC, Intel Xeon).", "r²SCAN+rVV10 force constants in VASP, 4 runs (101 atoms): 1,123 to 2,086 s each on 16 vCPUs (AMD EPYC).", "r²SCAN+rVV10 elastic constants in VASP, 6 runs (101 to 104 atoms): 1,604 to 3,780 s each on 16 vCPUs (AMD EPYC, Intel Xeon).", "HSE06 levels in VASP, 4 runs (101 atoms): 355 to 494 s each on 16 vCPUs (AMD EPYC, Intel Xeon).", "r²SCAN optical spectrum in VASP, 4 runs (101 atoms): 712 to 1,283 s each on 16 vCPUs (AMD EPYC, Intel Xeon)."]}